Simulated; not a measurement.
{"formula": "BaCu2Se2", "space_group": "I4/mmm", "property": "Bader charges", "method": {"name": "r²SCAN, with Bader's analysis of the density", "program": "our DFT code", "known_error": "In our tests on over 100 crystals, our DFT code's and VASP's mean charges of an element differed by 0.01 e in the median, and by about 0.3 e at most, in perchlorates, where our DFT code's match a calculation with all the electrons."}, "notes": ["A Bader charge is not an oxidation state: in a salt it's usually smaller, and in an alloy it also counts how the atoms share the space.", "Our own script averages the atoms' charges, and gives any maximum of the density on a bond between two like atoms of a non-metal or metalloid to those atoms.", "The remaining notes are on the crystal's structure and ground state.", "A real form can lie above another if it is made at high pressure or temperature. DFT can also misrank two forms, as r²SCAN puts rutile above anatase, and hcp Co above bcc.", "r²SCAN puts Cu's and Ag's filled d levels too high, so such a compound's gap is typically 0.6 to 1.1 eV too narrow, and can close."], "structure": {"cell": {"a": 4.038, "c": 13.185}, "sites": [["Ba", "2a", 0, 0, 0], ["Cu", "4d", 0, 0.5, 0.25], ["Se", "4e", 0, 0, 0.3621]], "relaxed_in": "r²SCAN", "starting_structure": "a measured one from the Crystallography Open Database"}, "values": {"mean_charges_e": {"Ba": 1.4, "Cu": 0.36, "Se": -1.07}, "mean_basin_volumes_Å3": {"Ba": 26.2, "Cu": 13.8, "Se": 26.9}}, "ground_state": {"method": "r²SCAN", "program": "our DFT code", "energy_above_hull_meV_per_atom": 28, "magnetic_order": "none"}, "notes_on_the_results": {"notes": ["The remaining notes are on the crystal's structure and ground state.", "Another structure of this formula, a measured one (COD 1521194) in space group Pnma, lies 27 meV per atom below the crystal."]}, "run_times": {"this_property": ["Our DFT code, r²SCAN single point with Bader charges (5 atoms, 400 k-points): 10 s on 4 vCPUs (AMD EPYC)."]}}